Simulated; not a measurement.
{"subject": "Diffusion of one Si adatom on Os(0001)", "series": ["Adatoms on Os(0001), in which the adatom changes", "Si adatoms on metals' close-packed faces, in which the substrate's metal changes"], "substrate": "The cell has Os₆₄ and one adatom, in 10.92 × 10.92 Å at 60°, and is 22.0 Å high. It was cut from the hcp crystal (a = 2.731 Å in r²SCAN+rVV10, and r²SCAN+rVV10's c/a of 1.578), with close-packed rows along x, and its lowest 32 atoms are held. The clean slab was relaxed in each semilocal method, also from one random shake, which found nothing lower by over 0.02 eV. No other reconstruction was tried, whatever the real face does.", "method": {"r²SCAN+rVV10": "Plane-wave PAW in the DFT code, with a cutoff of 570 eV (the middle of a smooth one), 3 × 3 k-points centred on Γ, Gaussian smearing of 0.15 eV extrapolated to zero, and a dipole correction. Sites and saddles were run without spin, unless a test of each found a lower magnetic state. Each site and saddle is converged to 0.03 eV/Å on DFT's own forces, and each saddle's DFT curvature along its path is negative or nearly zero, unless a doubt says otherwise. Forces had an SCF tolerance of 1e-6 eV an atom, which is looser than the default. Each energy had the default, and the program's search for lower electronic states.", "PBEsol": "Converged in the same way at its own lattice constant (-0.1%), with a cutoff of 420 eV. Its points began at r²SCAN+rVV10's, and it had no search of its own for other sites or paths.", "RPBE": "Converged in the same way at its own lattice constant (+1.2%), with a cutoff of 420 eV. Its points began at r²SCAN+rVV10's, and it had no search of its own for other sites or paths.", "search": "The learned potential PET-MAD-S v1.6.0, corrected to this case's 11 r²SCAN+rVV10 points, proposed the structures. From 6 unlike places it found 2 sites and traced 2 paths between sites, and 1 exchange with one surface atom, of which DFT followed the lowest if it came within about 0.6 eV of the hops. Every energy here is DFT's, but which sites a saddle joins, and the stability of each point in other directions, rest on that corrected potential. An exchange that DFT didn't follow can still end far below the adatom's lowest site.", "left_out": "The energies have no zero-point or thermal part, and no spin–orbit coupling. The cell is neutral, and the surface has no defects but those named."}, "known_errors": ["Against 87 measured barriers on flat faces, mostly of metals, r²SCAN+rVV10's median error is 26% (0.08 eV), more often too high than too low, which misses our mark of 20%. Between cases that share an adatom or a substrate and differ by over 0.1 eV, it has the right order in 169 of 186 pairs, with a mean error of 47% of the mean difference. The measurements have errors too, and those of different laboratories sometimes differ severalfold. On the 67 that all three have, the median errors are 25% in r²SCAN+rVV10, 26% in PBEsol and 19% in RPBE.", "Against 26 measured adsorption energies of metal atoms, nearly all on metals, r²SCAN+rVV10's median error is 26% (0.53 eV; always guessing the measured median gives 15%), and it binds too strongly in 21. That misses our mark of 10%.", "A harder search from other starts, begun on another potential, was made for 24 random cases of this sort. It changed none of 31 barriers by over 0.03 eV, and 2 more had a value in only one of the searches. Rearranged structures are only met by chance, and it met one over 0.1 eV below the usual search's lowest in 1 of those cases. In one its lowest site was 1.6 eV (20%) higher.", "In 15 random cases on flat metals, two more layers with a finer k-mesh and more vacuum changed barriers by a mean of 0.01 eV (2% of their mean size) and at most 0.03 eV, and adsorption energies by a mean of 0.04 eV (1% or less of their mean size) and at most 0.14 eV. In 1 case the larger cell gave no barrier. In one more the two cells' lowest sites were unlike structures, 2.8 eV apart.", "In 11 random cases on flat metals, a wider cell changed barriers by a mean of 0.01 eV (3% of their mean size) and at most 0.07 eV, and adsorption energies by a mean of 0.04 eV (1% of their mean size) and at most 0.11 eV. In one more the two cells' lowest sites were unlike structures, 1.1 eV apart."], "meanings": "An adsorption energy is from the clean slab and the free atom, and is negative where the atom binds. A barrier for hopping is the highest saddle on the lowest route that was found from the adatom's lowest site to a copy of it, less that site's energy. A structure counts as rearranged, and not as a site, if an atom of the slab has left its place, or if the adatom lies over 2 Å below where it would touch the slab from above (by covalent radii).", "energies_eV": {"barrier for hopping, in the easiest direction": {"r²SCAN+rVV10": 0.437, "PBEsol": 0.396, "RPBE": 0.375}, "adsorption energy": {"r²SCAN+rVV10": -5.935, "PBEsol": -6.036, "RPBE": -5.198}}, "agreement_between_methods": ["The barrier for hopping spans 0.062 eV among these 3 methods, or 15% of their mean size.", "The adsorption energy spans 0.838 eV among these 3 methods, or 15% of their mean size.", "They agree on the sign of each energy that more than one of them gives."], "rates_per_second": {"about": "At 25, 100, 250 and 400 °C, for crossing one copy of that saddle from the site that its barrier counts from, by transition-state theory with no tunnelling or recrossing. Every method takes r²SCAN+rVV10's prefactors, which treat the adatom alone, on a held slab, as a quantum harmonic oscillator. The prefactors haven't been checked against measurements, and an error of 0.1 eV in a barrier changes a rate 49-fold at 25 °C and 5.6-fold at 400 °C.", "hopping, in the easiest direction": {"prefactor": "6.1e12, 6.0e12, 6.0e12, 5.9e12 (from vibrations of 6.7, 6.7 and 10.3 THz at the site, and 7.7 and 10.2 THz across the saddle)", "r²SCAN+rVV10": "2.5e5, 7.5e6, 3.7e8, 3.2e9", "PBEsol": "1.2e6, 2.7e7, 9.1e8, 6.4e9", "RPBE": "2.8e6, 5.2e7, 1.5e9, 9.2e9", "fastest_over_slowest": "11, 6.9, 4, 2.9"}}, "routes_in_r²SCAN+rVV10": {"barrier for hopping, in the easiest direction": "Routes of this height span the whole plane. On the corrected potential one of them has 2 moves, of 1.6 and 1.6 Å, and advances by (-1.4, 2.4) Å."}, "sites_and_saddles_in_r²SCAN+rVV10": {"lowest site": {"place": "an hcp hollow (above an atom of the second layer)", "nearest_neighbours_A": "3 Os at 2.39", "height_over_the_clean_slab's_outermost_atom_A": 1.74, "most_displaced_atom_of_the_slab": "Os, by 0.12 Å", "adatom's_Bader_charge_e": 0.74, "adatom's_Hirshfeld_moment_muB": 0.0, "change_in_the_work_function_eV": -0.14, "atoms_around_the_adatom_A": "Si 0.00 0.00 0.00; Os 1.47 -0.85 -1.69; Os -1.47 -0.85 -1.69; Os 0.00 1.69 -1.69; Os 0.00 -3.19 -1.75; Os 2.76 1.59 -1.75; Os -2.76 1.59 -1.75; Os 0.00 0.00 -3.83"}, "saddle of the hop": {"energy_over_the_lowest_site_eV": 0.437, "place": "0.3 Å from a bridge", "nearest_neighbours_A": "2 Os at 2.35, 1 Os at 2.79", "height_over_the_clean_slab's_outermost_atom_A": 1.87, "most_displaced_atom_of_the_slab": "Os, by 0.11 Å", "adatom's_Bader_charge_e": 0.7, "adatom's_Hirshfeld_moment_muB": 0.0, "change_in_the_work_function_eV": -0.12, "adatom's_rough_share_of_the_motion_along_the_path": 0.96, "atoms_around_the_adatom_A": "Si 0.00 0.00 0.00; Os -0.93 1.15 -1.82; Os 0.53 -1.38 -1.82; Os 1.83 1.06 -1.83; Os -2.31 -1.33 -1.85; Os 0.46 3.44 -1.88; Os 3.21 -1.32 -1.88; Os -0.91 -0.53 -3.96"}, "other site 1": {"energy_over_the_lowest_site_eV": 0.363, "place": "an fcc hollow (above no atom of the second layer)", "nearest_neighbours_A": "3 Os at 2.41", "height_over_the_clean_slab's_outermost_atom_A": 1.83, "most_displaced_atom_of_the_slab": "Os, by 0.08 Å", "adatom's_Bader_charge_e": 0.62, "adatom's_Hirshfeld_moment_muB": 0.0, "change_in_the_work_function_eV": -0.12, "atoms_around_the_adatom_A": "Si 0.00 0.00 0.00; Os 1.41 0.81 -1.78; Os 0.00 -1.63 -1.78; Os -1.41 0.81 -1.78; Os 0.00 3.18 -1.84; Os 2.76 -1.59 -1.84; Os -2.76 -1.59 -1.84"}}, "clean_surface": {"work_function_eV": {"r²SCAN+rVV10": 5.48, "PBEsol": 5.47, "RPBE": 5.2}, "top_layer's_d_band_centre_from_the_Fermi_level_eV": {"r²SCAN+rVV10": {"Os": -1.7}}}, "free_atom": {"moment_muB": {"r²SCAN+rVV10": 2.0, "PBEsol": 2.0, "RPBE": 2.0}}, "run_times": ["r²SCAN+rVV10 relaxation of a bulk metal in the DFT code (2 atoms): 18 s on 8 vCPUs (AMD EPYC).", "r²SCAN+rVV10 relaxation of a clean slab (64 atoms): 483 s on 16 vCPUs (AMD EPYC).", "search for sites and paths on the learned potential PET-MAD-S v1.6.0 (65 atoms): 222 s on 8 vCPUs (AMD EPYC).", "r²SCAN+rVV10 single points that steer the search in the DFT code (65 atoms): 18 s on one H100.", "search for sites and paths on the learned potential PET-MAD-S v1.6.0, corrected to the DFT points so far, 2 runs (65 atoms): 111 to 146 s each on 8 vCPUs (AMD EPYC, Intel Xeon).", "r²SCAN+rVV10 points that settle a minimum, and its search for lower states, in the DFT code, 2 runs (65 atoms): 45 to 46 s each on one H100.", "r²SCAN+rVV10 points that settle a saddle, and its search for lower states, in the DFT code (65 atoms): 48 s on one H100.", "r²SCAN+rVV10 single point of a clean slab, with the search for lower states, in the DFT code (64 atoms): 1,715 s on 16 vCPUs (Intel Xeon).", "r²SCAN+rVV10 states of a free atom in the DFT code (1 atoms): 167 s on 8 vCPUs (AMD EPYC).", "r²SCAN+rVV10 single points for the adatom's vibrations in the DFT code, 2 runs (65 atoms): 24 to 25 s each on one H100.", "PBEsol relaxation of a bulk metal in the DFT code (2 atoms): 9 s on 8 vCPUs (AMD EPYC).", "PBEsol relaxation of a clean slab, 2 runs (64 atoms): 23 to 319 s each on 16 vCPUs (AMD EPYC).", "PBEsol single point of a clean slab, with the search for lower states, in the DFT code (64 atoms): 318 s on 16 vCPUs (AMD EPYC).", "PBEsol states of a free atom in the DFT code (1 atoms): 39 s on 8 vCPUs (AMD EPYC).", "PBEsol points that settle a minimum, and its search for lower states, in the DFT code (65 atoms): 26 s on one H100.", "PBEsol points that settle a saddle, and its search for lower states, in the DFT code (65 atoms): 32 s on one H100.", "RPBE relaxation of a bulk metal in the DFT code (2 atoms): 9 s on 8 vCPUs (AMD EPYC).", "RPBE relaxation of a clean slab, 2 runs (64 atoms): 32 to 323 s each on 16 vCPUs (AMD EPYC).", "RPBE single point of a clean slab, with the search for lower states, in the DFT code (64 atoms): 361 s on 16 vCPUs (AMD EPYC).", "RPBE states of a free atom in the DFT code (1 atoms): 31 s on 8 vCPUs (AMD EPYC).", "RPBE points that settle a minimum, and its search for lower states, in the DFT code (65 atoms): 31 s on one H100.", "RPBE points that settle a saddle, and its search for lower states, in the DFT code (65 atoms): 29 s on one H100."]}